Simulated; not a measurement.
{"formula": "YSc2Sn", "space_group": "P4/mmm", "property": "Bader charges", "method": {"name": "r²SCAN, with Bader's analysis of the density", "program": "our DFT code", "known_error": "In our tests on over 100 crystals, our DFT code's and VASP's mean charges of an element differed by 0.01 e in the median, and by about 0.3 e at most, in perchlorates, where our DFT code's match a calculation with all the electrons."}, "notes": ["A Bader charge is not an oxidation state: in a salt it's usually smaller, and in an alloy it also counts how the atoms share the space.", "Our own script averages the atoms' charges, and gives any maximum of the density on a bond between two like atoms of a non-metal or metalloid to those atoms.", "Electrons between the atoms, as in an electride, count as an atom's unless the density has a maximum there.", "The values leave out spin–orbit coupling.", "The remaining notes are on the crystal's structure and ground state.", "r²SCAN can give a metal moments that are too large, or that the real one lacks, and can choose the wrong order."], "structure": {"cell": {"a": 4.631, "c": 4.671}, "sites": [["Y", "1a", 0, 0, 0], ["Sc", "2e", 0, 0.5, 0.5], ["Sn", "1c", 0.5, 0.5, 0]], "relaxed_in": "r²SCAN", "starting_structure": "a calculated one from the Alexandria database"}, "values": {"mean_charges_e": {"Y": 1.0, "Sc": 0.69, "Sn": -2.38}, "mean_basin_volumes_Å3": {"Y": 20.4, "Sc": 18.7, "Sn": 42.4}}, "ground_state": {"method": "r²SCAN", "program": "our DFT code", "energy_above_hull_meV_per_atom": 102, "magnetic_order": "ferromagnetic"}, "notes_on_the_results": {"notes": ["The remaining notes are on the crystal's structure and ground state.", "Another structure of this formula, one from Alexandria in space group Cmcm, lies 79 meV per atom below the crystal."]}, "run_times": {"this_property": ["Our DFT code, r²SCAN single point with Bader charges (4 atoms, 1,960 k-points, spin-polarised): 30 s on 4 vCPUs (AMD EPYC)."]}}